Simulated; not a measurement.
{"formula": "InAlP2", "space_group": "I-42d", "property": "relaxed structure and ground state", "method": {"name": "AM05", "program": "VASP 6.6.1", "in_general": "The crystal is relaxed with density functional theory in VASP, a plane-wave PAW code, using AM05, a GGA functional, with spin. DFT starts from a learned potential's guess (PET-MAD or PET-OMat) where that lies near the starting structure, and from the starting structure too where the guess goes far. A few collinear magnetic orders are tried wherever a moment survives, and the relaxation keeps the starting symmetry unless such an order lowers it. All this is at 0 K, for perfectly ordered crystals, without zero-point energy, spin–orbit coupling, a Hubbard U or long-range dispersion forces. VASP gives the energies, forces and stresses, and our own optimiser moves the atoms and the cell, with the stress corrected for the finite cutoff.", "caveats": ["The real crystal is zinc blende with In and Al at random. This is an ordered model of it, of the chalcopyrite type."]}, "values": {"volume_Å3_per_atom": 22.78, "density_g_per_cm3": 3.71, "formation_energy_eV_per_atom": -0.376, "band_gap_eV": 1.66, "least_direct_gap_eV": 1.66, "magnetic_order": "none"}, "structure": {"cell": {"a": 5.675, "c": 11.317}, "sites": [["In", "4a", 0, 0, 0], ["Al", "4b", 0, 0, 0.5], ["P", "8d", 0.2759, 0.25, 0.125]], "relaxed_in": "AM05", "starting_structure": "a calculated one from the Alexandria database", "before_relaxation": {"space_group": "I-42d", "cell": {"a": 5.725, "c": 11.394}, "sites": [["In", "4a", 0, 0, 0], ["Al", "4b", 0, 0, 0.5], ["P", "8d", 0.2781, 0.25, 0.125]]}}, "notes_on_the_results": {"notes": ["Relaxed InAlP₂: space group I-42d, 8 atoms in the primitive cell, 22.78 Å³ per atom, 3.71 g/cm³", "Neighbours: In has 4 P at 2.54 Å [InP₄ tetrahedron]. Al has 4 P at 2.37 Å [AlP₄ tetrahedron]. P has 2 Al at 2.37 Å and 2 In at 2.54 Å.", "Formation energy: −0.376 eV per atom, from tetragonal In (space group I4/mmm), fcc Al (space group Fm-3m) and black P (space group Cmce; measured enthalpies usually start from red P or else from white P, which lies higher).", "Magnetism: no moments survive from a start with parallel spins.", "Band gap (AM05): 1.66 eV, direct, at Γ."]}, "run_times": {"this_calculation": ["The learned potential PET-MAD, first guess at the structure, which DFT may not use (8 atoms): 18 s on 4 vCPUs (Intel Xeon).", "VASP, AM05 single point, 2 runs (8 atoms): 23 s (32 k-points, spin-polarised, light settings) and 33 s (147 k-points) on 16 vCPUs (Intel Xeon).", "The learned potential PET-OMat, finite-difference Hessian to precondition DFT's relaxation (8 atoms): 7 s on 4 vCPUs (AMD EPYC).", "VASP, AM05 relaxation (8 atoms, 32 k-points, 3 steps): 31 s on 16 vCPUs (Intel Xeon).", "VASP, AM05 single point with band energies (8 atoms, 75 k-points, bands at 49 k-points): 39 s on 16 vCPUs (Intel Xeon).", "Together these used 35 vCPU-minutes."]}}